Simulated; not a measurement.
{"formula": "LiAgIn2S4", "space_group": "I-4", "property": "relaxed structure and formation energy", "method": {"name": "r²SCAN", "program": "dft", "known_error": "On compounds other than oxides and halides in our tests, it missed measured formation enthalpies by 0.06 eV per atom and volumes by 1.6% on average. Its competing phases and elements may have used any of our builds. Put on one zero, their energies agreed within 0.13 meV per atom in nine of ten, but about one magnetic run in fifty ended in another state."}, "notes": ["A learned potential took the relaxation's first steps, and DFT finished it. No distortion of lower symmetry was looked for, except any that an order of spins or orbitals brings, so the crystal may be unstable against one.", "The hull is built from a list of measured and predicted phases of these elements, in the same method. Most of those were relaxed by a learned potential and then loosely by DFT, which in a few left the potential's cell as it was.", "In our tests the cohesive energies of 22 transition metals missed by 0.4 eV per atom on average, and a compound carries its elements' errors in proportion.", "A label such as In1 counts that element's sites, in the structure's order.", "The formation energy is relative to bcc Li, fcc Ag, tetragonal In and orthorhombic S₈.", "Our list of phases has no other structure of this formula, so none was compared.", "r²SCAN puts Cu's and Ag's filled d levels too high, so such a compound's gap is typically 0.6 to 1.1 eV too narrow, and can close."], "values": {"formation_energy_eV_per_atom": -0.855, "energy_above_hull_meV_per_atom": 0, "cohesive_energy_eV_per_atom": 3.49, "band_gap_eV": 1.75, "gap_is_direct": true, "least_direct_gap_eV": 1.75, "density_g_per_cm3": 4.13, "volume_Å3_per_atom": 23.73, "magnetic_order": "none", "dimensions_of_bonding": 3, "is_polar": false, "nearest_neighbours_Å": {"Li–S": 2.45, "In–S": 2.47, "Ag–S": 2.56}, "neighbours": {"Li": "4 S at 2.45 Å [LiS₄ tetrahedron]", "Ag": "4 S at 2.56 Å [AgS₄ tetrahedron]", "In1": "4 S at 2.48 Å [InS₄ tetrahedron]", "In2": "4 S at 2.47 Å [InS₄ tetrahedron]", "S": "1 Li at 2.45 Å, 2 In at 2.47 and 2.48 Å and 1 Ag at 2.56 Å"}, "lowest_mixture_of_other_formulas": [{"formula": "AgInS2", "space_group": "I-42d", "share_of_atoms": 0.5, "formation_energy_eV_per_atom": -0.576, "structure_is_from": "the Materials Project"}, {"formula": "LiInS2", "space_group": "Pna2_1", "share_of_atoms": 0.5, "formation_energy_eV_per_atom": -1.134, "structure_is_from": "the Materials Project"}], "energy_above_that_mixture_meV_per_atom": 0}, "structure": {"cell": {"a": 5.807, "c": 11.26}, "sites": [["Li", "2a", 0, 0, 0], ["Ag", "2c", 0, 0.5, 0.25], ["In", "2b", 0, 0, 0.5], ["In", "2d", 0, 0.5, 0.75], ["S", "8g", 0.2416, 0.254, 0.8791]], "relaxed_in": "r²SCAN", "before_relaxation": {"source": "a calculated one, made by putting other elements into a structure from the Materials Project or the Crystallography Open Database and relaxing it with the learned potential PET-OMat", "space_group": "I-4", "cell": {"a": 5.81, "c": 11.494}, "sites": [["Li", "2a", 0, 0, 0], ["Ag", "2c", 0, 0.5, 0.25], ["In", "2b", 0, 0, 0.5], ["In", "2d", 0, 0.5, 0.75], ["S", "8g", 0.2422, 0.2524, 0.8789]]}}, "notes_on_the_results": {"notes": ["Through its 4 S, Li shares corners with 4 Ag and 8 In. Through its 4 S, Ag shares corners with 4 Li and 8 In. Through its 4 S, each In shares corners with 4 Li, 4 Ag and 4 In (In–S–In 109°).", "The relaxed crystal is itself among the listed phases, one from OQMD.", "No moments survive from a start with parallel spins.", "The band gap is direct, at Γ."]}, "run_times": {"relaxation_and_ground_state": ["The learned potential PET-MAD, first guess at the structure, which DFT may not use (8 atoms): 13 s on 4 vCPUs (Intel Xeon).", "r²SCAN single point, 2 runs (8 atoms): 14 s (4×4×4 k-mesh, spin-polarised) and 21 s (200 k-points) on 4 vCPUs (Intel Xeon).", "r²SCAN relaxation (8 atoms, 4×4×4 k-mesh, 4 steps): 11 s on 4 vCPUs (Intel Xeon).", "r²SCAN single point with band energies, 2 runs (8 atoms, 4×4×4 k-mesh): 12 s (bands at 3 k-points) and 17 s (bands at 62 k-points) on 4 vCPUs (Intel Xeon).", "Together these used 5.9 vCPU-minutes."]}}